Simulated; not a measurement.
{"formula": "Y4Mg3Rh", "space_group": "P4/mmm", "property": "relaxed structure and formation energy", "method": {"name": "r²SCAN", "program": "dft", "known_error": "On alloys and other crystals with few anions or none in our tests, it missed measured formation enthalpies by 0.05 eV per atom and volumes by 1.5% on average. Its competing phases and elements may have used any of our builds. Put on one zero, their energies agreed within 0.13 meV per atom in nine of ten, but about one magnetic run in fifty ended in another state."}, "notes": ["A learned potential took the relaxation's first steps, and DFT finished it. No distortion of lower symmetry was looked for, except any that an order of spins or orbitals brings, so the crystal may be unstable against one.", "The hull is built from a list of measured and predicted phases of these elements, in the same method. Most of those were relaxed by a learned potential and then loosely by DFT, which in a few left the potential's cell as it was.", "In our tests the cohesive energies of 22 transition metals missed by 0.4 eV per atom on average, and a compound carries its elements' errors in proportion.", "The states at the Fermi level are averaged over about 0.1 eV.", "A label such as Y1 counts that element's sites, in the structure's order.", "The formation energy is relative to hcp Y (ferromagnetic in r²SCAN, unlike the real metal; the moments lower that metal by about 40 meV per Y atom), hcp Mg and fcc Rh.", "Our list of phases has no other structure of this formula, so none was compared."], "caution": "Some of these results are doubtful; see the notes after them.", "values": {"formation_energy_eV_per_atom": -0.289, "energy_above_hull_meV_per_atom": 34, "cohesive_energy_eV_per_atom": 3.67, "band_gap_eV": 0.0, "states_at_fermi_level_per_eV_per_atom": 0.78, "unenhanced_sommerfeld_coefficient_mJ_per_K2_per_mol_of_atoms": 1.85, "density_g_per_cm3": 4.32, "volume_Å3_per_atom": 25.52, "magnetic_order": "antiferromagnetic", "kind_of_order_is_decided_in_this_method": false, "net_moment_μB_per_formula_unit": 0.0, "dimensions_of_bonding": 3, "is_polar": false, "nearest_neighbours_Å": {"Y–Rh": 3.01, "Y–Mg": 3.27}, "neighbours": {"Y1": "8 Mg at 3.27 Å and 4 Y at 3.62 Å", "Y2": "4 Rh at 3.01 Å, 5 Y (1 at 3.18 and 4 at 3.62 Å) and 4 Mg at 3.33 Å", "Mg1": "8 Y at 3.27 Å and 4 Mg at 3.62 Å", "Mg2": "8 Y (4 at 3.27 and 4 at 3.33 Å), 4 Mg at 3.62 Å and 1 Rh at 3.73 Å", "Rh": "8 Y at 3.01 Å, 4 Rh at 3.62 Å and 2 Mg at 3.73 Å"}, "lowest_mixture_of_other_formulas": [{"formula": "YMg2", "space_group": "P6_3/mmc", "share_of_atoms": 0.35, "formation_energy_eV_per_atom": -0.108, "structure_is_from": "the Materials Project"}, {"formula": "Y4MgRh", "space_group": "F-43m", "share_of_atoms": 0.35, "formation_energy_eV_per_atom": -0.4, "structure_is_from": "the Materials Project"}, {"formula": "Y9Mg5Rh4", "space_group": "P4/mmm", "share_of_atoms": 0.3, "formation_energy_eV_per_atom": -0.486, "structure_is_by_analogy": true}], "energy_above_that_mixture_meV_per_atom": 34}, "structure": {"cell": {"a": 3.617, "c": 15.599}, "sites": [["Y", "2g", 0, 0, 0.131], ["Y", "2g", 0, 0, 0.3981], ["Mg", "1c", 0.5, 0.5, 0], ["Mg", "2h", 0.5, 0.5, 0.2612], ["Rh", "1d", 0.5, 0.5, 0.5]], "relaxed_in": "r²SCAN", "before_relaxation": {"source": "a calculated one from the Alexandria database", "space_group": "P4/mmm", "cell": {"a": 3.613, "c": 15.679}, "sites": [["Y", "2g", 0, 0, 0.1286], ["Y", "2g", 0, 0, 0.3978], ["Mg", "1c", 0.5, 0.5, 0], ["Mg", "2h", 0.5, 0.5, 0.2598], ["Rh", "1d", 0.5, 0.5, 0.5]]}}, "notes_on_the_results": {"notes": ["The magnetic order is undecided, since the lowest states are too close to rank with confidence. DFT often gives a metal weak moments that the real one lacks, so this one's may not be real."]}, "run_times": {"relaxation_and_ground_state": ["The learned potential PET-MAD, first guess at the structure, which DFT may not use (8 atoms): 15 s on 4 vCPUs (AMD EPYC).", "r²SCAN single point, 15 runs: from 11 s (8 atoms, 196 k-points, light settings) to 51 s (16 atoms, 100 k-points, spin-polarised, light settings) on 4 vCPUs (AMD EPYC), summing to 6.2 min.", "r²SCAN single point, 2 runs (16 atoms, spin-polarised): 20 s (128 k-points, light settings) and 23 s (242 k-points) on 16 vCPUs (AMD EPYC).", "r²SCAN relaxation, 2 runs (spin-polarised, 5 steps): 19 s (8 atoms, 256 k-points) and 63 s (16 atoms, 242 k-points) on 16 vCPUs (AMD EPYC).", "r²SCAN single point with band energies (16 atoms, 242 k-points, bands at 96 k-points, spin-polarised): 39 s on 16 vCPUs (AMD EPYC).", "Together these used 69 vCPU-minutes."]}}